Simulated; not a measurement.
{"formula": "La2Ti3O9", "space_group": "P2_1", "property": "band gap under pressure", "method": {"name": "r²SCAN, from cells of slightly less and more volume with the shape and atoms relaxed, at 0 K", "program": "dft", "known_error": "In our tests of r²SCAN on nine mostly stiff crystals without moments, the gap's dE/d ln V was on average 1.0 eV from the measured one and its dE/dP 7 meV per GPa, though a soft crystal's error per GPa can be many times that."}, "notes": ["The remaining notes are on the crystal's structure and ground state.", "In a wide-gap oxide of Ti, V, Nb, Ta, Mo or W, the gap in r²SCAN is typically 0 to 15% below the measured edge of absorption, by our tests."], "caution": "Some of these results are doubtful; see the notes after them.", "values": {"gap_slope_with_pressure_meV_per_GPa": null, "gap_slope_with_log_volume_eV": null, "least_direct_gap_slope_with_log_volume_eV": 2.12, "hydrostatic_bulk_modulus_GPa": 78.7}, "structure": {"cell": {"a": 8.482, "b": 5.816, "c": 8.754, "beta": 113.81}, "sites": [["La", "2a", 0.2022, 0, 0.0852], ["La", "2a", 0.1789, 0.5115, 0.7419], ["Ti", "2a", 0.0988, 0.4643, 0.3055], ["Ti", "2a", 0.4737, 0.9357, 0.8146], ["Ti", "2a", 0.4956, 0.7334, 0.4771], ["O", "2a", 0.0048, 0.2453, 0.1458], ["O", "2a", 0.0085, 0.724, 0.1933], ["O", "2a", 0.0263, 0.3773, 0.458], ["O", "2a", 0.3126, 0.3708, 0.0311], ["O", "2a", 0.3275, 0.8671, 0.908], ["O", "2a", 0.3466, 0.9755, 0.3924], ["O", "2a", 0.3423, 0.4632, 0.3785], ["O", "2a", 0.4073, 0.7038, 0.6655], ["O", "2a", 0.4345, 0.2205, 0.7035]], "relaxed_in": "r²SCAN", "starting_structure": "a calculated one from the Alexandria database"}, "ground_state": {"method": "r²SCAN", "program": "dft", "energy_above_hull_meV_per_atom": 90, "band_gap_eV": 3.21, "magnetic_order": "none"}, "notes_on_the_results": {"notes": ["With 2% less and more volume (steps of 0.02 in ln V), and the shape and atoms relaxed, the pressure changes by +1.67 and −1.48 GPa, which is a bulk modulus of 78.7 GPa. Each 1% of volume changes a by 0.59%, b by 0.28% and c by 0.11%, and the angles too.", "The r²SCAN gap changes by −43 meV when squeezed and by +52 meV when stretched. Those make no single slope, as the top of the valence bands moves to another k-point when stretched. The squeezed side alone gives a dE/d ln V of 2.14 eV and the stretched side 2.59, and neither counts as a result.", "The least direct gap changes by −40 meV when squeezed and by +45 meV when stretched, so its dE/d ln V is 2.12 eV and its dE/dP is −26.9 meV per GPa.", "The remaining notes are on the crystal's structure and ground state.", "The crystal's relaxation moved far from the starting structure.", "Another structure of this formula, one from the Materials Project in space group C2, lies 60 meV per atom below the crystal."]}, "run_times": {"this_property": ["r²SCAN relaxation in a fixed cell, 9 runs (28 atoms, 96 k-points): from 50 s (5 steps) to 1.8 min (6 steps) on 16 vCPUs, summing to 12 min.", "r²SCAN single point with band energies, 3 runs (28 atoms, 24 k-points): from 14 s (bands at 34 k-points) to 21 s (bands at 35 k-points) on 16 vCPUs, summing to 53 s.", "Together these used 3.4 vCPU-hours."]}}